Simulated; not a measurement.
{"formula": "TiMoNi14", "space_group": "P4/mmm", "property": "magnetic ground state among collinear orders", "method": {"name": "r²SCAN", "program": "dft", "known_error": "On metals of V to Ni other than oxides and halides in our tests, it told rightly whether a magnet has a net moment or is an antiferromagnet in 82 of 96, made strong magnets' net moments 14% too large on average, and gave moments to 13 of 22 that have no magnetic order. Its competing phases and elements may have used any of our builds. Put on one zero, their energies agreed within 0.13 meV per atom in nine of ten, but about one magnetic run in fifty ended in another state."}, "notes": ["The moments are spins alone, and a site's is that within a sphere whose radius is about 0.4 of its atom's shortest bond.", "A label such as Ni1 counts that element's sites, in the structure's order.", "Moments that are too large can reverse the polarisation's sign, as they do in iron.", "In our tests r²SCAN made most magnetic metals' net moments too large, a few by over half. A weak moment can be several times too large, and even a large one may not be real."], "caution": "Some of these results are doubtful; see the notes after them.", "structure": {"cell": {"a": 5.003, "c": 7.04}, "sites": [["Ti", "1a", 0, 0, 0], ["Mo", "1c", 0.5, 0.5, 0], ["Ni", "1b", 0, 0, 0.5], ["Ni", "1d", 0.5, 0.5, 0.5], ["Ni", "2e", 0, 0.5, 0.5], ["Ni", "2f", 0, 0.5, 0], ["Ni", "8r", 0.25, 0.25, 0.2552]], "relaxed_in": "r²SCAN", "starting_structure": "a calculated one from the Alexandria database"}, "values": {"magnetic_order": "ferromagnetic", "kind_of_order_is_decided_in_this_method": false, "net_moment_μB_per_formula_unit": 4.98, "magnetisation_T": 0.33, "site_moments_μB": {"Ti": -0.14, "Mo": -0.06, "Ni1": 0.77, "Ni2": 0.97, "Ni3": [0.71, 0.65], "Ni5": 0.33}, "spin_polarisation_at_fermi_level_percent": -77, "list_of_orders": [{"order": "parallel spins", "energy_meV_per_magnetic_atom": 0}, {"order": "spins opposed in none of the Ni1–Ni5 pairs at 2.47 Å, none of the Ni1–Ni3 pairs at 2.50 Å and all of the Ni5–Ni5 pairs at 3.59 Å", "energy_meV_per_magnetic_atom": 1.4}, {"order": "spins opposed in none of the Ni1–Ni5 pairs at 2.47 Å, 1/4 of the Ni1–Ni3 pairs at 2.50 Å and none of the Ni5–Ni5 pairs at 3.59 Å (0.3 to 1.0 μB on only 2/3 of the Ni)", "energy_meV_per_magnetic_atom": 49}]}, "ground_state": {"method": "r²SCAN", "program": "dft", "energy_above_hull_meV_per_atom": 35}, "notes_on_the_results": {"notes": ["By their coarse meshes of k-points, the list's energies can be several meV off.", "The polarisation is averaged over about 0.1 eV, and is negative since it favours the minority spin.", "The magnetic order is undecided, since the lowest states are too close to rank with confidence. One of them has opposed spins and no net moment, and the values are for another.", "This is the lowest state found from 15 collinear starts. The list's distances and energies, per magnetic atom, are from rougher runs with fewer k-points, on the structure relaxed from parallel spins. With the two compared states relaxed and with the full k-points, the best other state lies 2.1 meV per magnetic atom higher. The list leaves out further states, from +53 up. The atoms that count as magnetic here are 2/7 of the Ni.", "The search for the ground state has two passes, and its times and messages cover both. That descent is used where it ends clearly lower. The competing phases had no such descent, so a magnetic one may have a lower state too, which would raise the crystal against it. Other runs, those with parallel spins too, may have ended in higher fillings of the orbitals with no warning, so the differences between the magnetic orders can be off either way.", "The filling of the orbitals can lower the symmetry, and so split sites and k-points that would be equivalent. The space group, polarity and names of k-points here are those of the structure with any slight distortion averaged out. To within 0.01 Å, the relaxed atoms themselves have the space group Pmmm."]}}